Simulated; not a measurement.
{"formula": "Cs2Ni(NO3)4", "space_group": "P-1", "property": "band gap", "method": {"name": "HSE06, without phonons or spin–orbit coupling", "program": "dft", "known_error": "In our tests on 44 magnetic insulators of 3d metals, HSE06 missed the measured gap, mostly an edge of absorption, by 0.7 eV on average, and was usually too wide."}, "notes": ["The nitrate ion also absorbs light near 4.1 eV, by an excitation within the ion, which a band gap leaves out (in water at 303 nm: Holliman et al., 2017, Sci. Rep. 7, 11105).", "Excitations within a partly filled d shell can absorb light far below this gap.", "Coordinates of k are in the reciprocal axes of the conventional cell.", "The remaining notes are on the crystal's structure and ground state.", "r²SCAN+U can choose the wrong magnetic order, or give one to a crystal that really has none."], "caution": "The crystal's structure or ground state is in some doubt; see the notes after the results.", "values": {"band_gap_eV": 5.0, "gap_type": "direct", "valence_top_at": "Γ", "conduction_bottom_at": "Γ", "least_direct_gap_eV": 5.0, "sizes_of_the_largest_moments_within_atomic_spheres_μB": {"Ni": 1.71}}, "structure": {"cell": {"a": 6.262, "b": 7.762, "c": 13.317, "alpha": 88.46, "beta": 78.64, "gamma": 72.3}, "sites": [["Cs", "2i", 0.159, 0.2208, 0.0966], ["Cs", "2i", 0.3502, 0.2973, 0.4208], ["Ni", "2i", 0.4392, 0.7645, 0.2356], ["N", "2i", 0.0053, 0.8731, 0.3766], ["N", "2i", 0.242, 0.4661, 0.7052], ["N", "2i", 0.3068, 0.6525, 0.0935], ["N", "2i", 0.3157, 0.9609, 0.8102], ["O", "2i", 0.0708, 0.7129, 0.4007], ["O", "2i", 0.0946, 0.5854, 0.6749], ["O", "2i", 0.129, 0.9302, 0.3024], ["O", "2i", 0.1755, 0.0188, 0.5785], ["O", "2i", 0.1809, 0.0669, 0.878], ["O", "2i", 0.2295, 0.4242, 0.7982], ["O", "2i", 0.2452, 0.5998, 0.0221], ["O", "2i", 0.3088, 0.8061, 0.7962], ["O", "2i", 0.3052, 0.5753, 0.1784], ["O", "2i", 0.3803, 0.7904, 0.0871], ["O", "2i", 0.4256, 0.3752, 0.6442], ["O", "2i", 0.476, 0.0086, 0.7505]], "relaxed_in": "r²SCAN+U (U = 2.4 eV on Ni)", "starting_structure": "a calculated one from the Materials Project"}, "ground_state": {"method": "r²SCAN+U", "program": "dft", "energy_above_hull_meV_per_atom": 0, "band_gap_eV": 3.53, "magnetic_order": "ferromagnetic", "kind_of_order_is_decided_in_this_method": false}, "notes_on_the_results": {"notes": ["Both edges belong to the majority spin.", "The conduction bands are as low at a point near k = (0.15, 0.26, −0.02), to within 0.01 eV.", "The remaining notes are on the crystal's structure and ground state.", "The magnetic order is undecided, since the lowest states are too close to rank with confidence."]}, "run_times": {"this_property": ["HSE06 single point with band energies (38 atoms, 12 k-points, bands at 7 k-points, spin-polarised): 74 s on 32 vCPUs (AMD EPYC)."]}}